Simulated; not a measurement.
{"formula": "Cu4CoS4", "space_group": "I-42m", "property": "plasma frequency and Fermi velocity", "method": {"name": "r²SCAN", "program": "The DFT code and BoltzTraP2 26.3.1", "known_error": "In our tests on 28 metals, its plasma frequencies missed the measured ones by 13% in the median and were mostly too high, most of all in the magnets Fe and FeSn, at 1.7 and 2.6 times the measured."}, "notes": ["BoltzTraP2 interpolated the bands from 558 irreducible k-points. The sums over the Fermi surface are at 300 K, without spin–orbit coupling, averaged over magnetic domains. The plasma frequency is Drude's, unscreened. All electrons are taken to have one mean free path λ, which isn't calculated. Correlations that make electrons heavier are left out.", "These are the figures of the magnetic order that is given, and can change much with that order.", "The remaining notes are on the crystal's structure and ground state.", "r²SCAN can give a metal moments that are too large, or that the real one lacks, and can choose the wrong order."], "caution": "Some of these results are doubtful; see the notes after them.", "structure": {"cell": {"a": 5.27, "c": 10.622}, "sites": [["Cu", "4c", 0, 0.5, 0], ["Cu", "4e", 0, 0, 0.2486], ["Co", "2a", 0, 0, 0], ["S", "8i", 0.2494, 0.2494, 0.1246]], "relaxed_in": "r²SCAN", "starting_structure": "a calculated one from the Alexandria database"}, "values": {"plasma_frequency_eV": 0.52, "rms_fermi_velocity_1e5_m_per_s": 1.3, "resistivity_times_mean_free_path_1e-16_ohm_m2": 255, "lowest_plasma_frequency_eV": 0.48, "highest_plasma_frequency_eV": 0.58, "resistivity_times_mean_free_path_along_best_axis_1e-16_ohm_m2": 200, "resistivity_times_mean_free_path_along_worst_axis_1e-16_ohm_m2": 296}, "ground_state": {"method": "r²SCAN", "program": "dft", "energy_above_hull_meV_per_atom": 36, "magnetic_order": "antiferromagnetic"}, "notes_on_the_results": {"notes": ["The plasma frequency is 0.48 eV in the ab plane and 0.58 along c, with a root mean square of 0.52. On their own k-mesh, these sums have 0.099 states per eV and atom at the Fermi level.", "The resistivity times λ is 296 × 10⁻¹⁶ Ω m² in the ab plane and 200 along c, with a harmonic mean of 255.", "In this method it has few carriers, whose number rests on a slight overlap of the bands, so these figures are only rough.", "The remaining notes are on the crystal's structure and ground state.", "In its magnetic order, a distortion strains the crystal by up to 0.4% and shifts atoms by up to 0.01 Å, which is averaged out in the structure that is given.", "The ground state's bands, in r²SCAN, touch or overlap only slightly, and that functional can close a real gap."]}, "run_times": {"this_property": ["r²SCAN single point with band energies, 6 runs (18 atoms, 300 k-points, spin-polarised): from 90 s (bands at 85 k-points) to 3.2 min (bands at 279 k-points) on 16 vCPUs (AMD EPYC), summing to 16 min.", "BoltzTraP2, band interpolation and Boltzmann transport, 3 runs (18 atoms, 16 bands): from 4 s (85 irreducible k-points) to 5 s (558 irreducible k-points) on 4 vCPUs (AMD EPYC), summing to 13 s.", "Together these used 4.2 vCPU-hours."]}}